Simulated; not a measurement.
{"formula": "Nd2MgNi2", "space_group": "P4/mbm", "property": "electric field gradients and quadrupole couplings", "method": {"name": "r²SCAN", "program": "our DFT code", "known_error": "In our tests on 74 crystals, 83 quadrupole couplings of various elements lay typically 10% from the measured ones, and within 25% four times in five, though small ones can be far off."}, "notes": ["The gradients are for atoms at rest. Vzz is the tensor's principal value of largest size. A coupling is the size of eQVzz/h, for the isotope's tabulated quadrupole moment Q (Stone, IAEA, INDC(NDS)-0833, 2021).", "The gradient at Ni is less sure than the known error says. In our repeats of gradients over 0.3 × 10²¹ V/m² that passed our other checks, our DFT code's and VASP's sizes differed by over a quarter at 17 of 48 sites of Ni and 12 of 44 of Ir, against 4% of all others.", "In our tests on five metals of lanthanides with 4f in the core, each relaxed in both codes, our DFT code's and VASP's gradients at atoms other than the lanthanide and Pt differed by up to a quarter, and small ones and their asymmetries by more.", "Any hyperfine field from the 4f moments of Nd is left out.", "The remaining notes are on the crystal's structure and ground state.", "A real form can lie above another if it is made at high pressure or temperature. DFT can also misrank two forms, as r²SCAN puts rutile above anatase, and hcp Co above bcc.", "Nd is calculated as trivalent, with its 4f electrons held in the core, so their moment and levels are left out. Its PAW file is pslibrary's, regenerated with an added f projector that was set by agreement with VASP."], "caution": "Some of these results are doubtful; see the notes after them.", "structure": {"cell": {"a": 7.506, "c": 3.849}, "sites": [["Nd", "4g", 0.1757, 0.6757, 0], ["Mg", "2b", 0, 0, 0.5], ["Ni", "4h", 0.3838, 0.8838, 0.5]], "relaxed_in": "r²SCAN", "starting_structure": "a calculated one from the Materials Project"}, "values": {"sites": {"Nd": {"Vzz_1e21_V_per_m2": null}, "Mg": {"Vzz_1e21_V_per_m2": 0.69, "asymmetry": 0.0, "Vzz_axis": "along c", "isotope": "25Mg", "quadrupole_coupling_size_MHz": 3.31, "highest_NQR_line_MHz": 0.993}, "Ni": {"Vzz_1e21_V_per_m2": 3.65, "asymmetry": 0.11, "isotope": "61Ni", "quadrupole_coupling_size_MHz": 14.3, "highest_NQR_line_MHz": 7.16}}}, "ground_state": {"method": "r²SCAN", "program": "our DFT code", "energy_above_hull_meV_per_atom": 13, "magnetic_order_without_4f_moments": "none"}, "notes_on_the_results": {"notes": ["In 10²¹ V/m², Vzz comes out as +4.66 (asymmetry 0.44) at Nd. That isn't given as a value, since the 4f electrons are frozen as a round shell, which leaves out their own gradient.", "At Ni, a coarser mesh of k-points may change the gradient by up to a quarter, or by 0.04 × 10²¹ V/m² where it is small.", "The remaining notes are on the crystal's structure and ground state.", "The crystal lies 13 meV per atom above another structure of this formula, one built by analogy with a form of Nd₂Ni₂Hg, in space group Cmmm."]}, "run_times": {"this_property": ["Our DFT code, r²SCAN single point with electric field gradients, 2 runs (10 atoms): 12 s (882 k-points) and 22 s (1,792 k-points) on 16 vCPUs (AMD EPYC)."]}}